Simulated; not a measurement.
{"formula": "SrSiN2", "space_group": "P2_1/c", "property": "Seebeck coefficient against doping and temperature", "of": {"carriers": "electrons"}, "method": {"name": "Boltzmann equation at a constant relaxation time, on HSE06's bands with spin–orbit coupling, as our own script fitted them to its levels and r²SCAN's", "program": "The DFT code and BoltzTraP2 26.3.1", "known_error": "In our only tests with gaps over 1 eV in r²SCAN, on three oxides and TiCoSb, whose gaps reach 2.2 eV, it fell short of all 14 measured coefficients, typically by a third."}, "notes": ["BoltzTraP2 interpolated the bands from 213 k-points that symmetry leaves distinct, and misses further points near the edges by about 3 meV.", "Each mass is that of one parabolic band with as many electrons and the same conductivity or Seebeck coefficient.", "The values without an axis are for grains of all orientations side by side. In so low a symmetry the axes are the conductivity's principal ones, which are found anew at each doping and temperature.", "While one sign of carrier conducts, the coefficient depends on how the relaxation time changes with energy, and not on its length. The second set of values has scattering in proportion to the density of states, which in doped crystals missed measurements by more, nearly always falling short, and sometimes had the wrong sign.", "Doping only moves the Fermi level in the static crystal's bands, which is crude at 10²¹ per cm³. Phonon drag and polarons are left out, and whether the crystal can be so doped or so heated isn't calculated.", "The remaining notes are on the crystal's structure and ground state.", "The gap in r²SCAN is typically 20 to 30% too narrow, by our tests."], "caution": "Some of these results are doubtful; see the notes after them.", "values": {"net_doping_per_cm3": [1e+18, 1e+19, 1e+20, 1e+21], "seebeck_coefficient_microvolt_per_K": {"300 K": [-385, -197, -67, -43], "600 K": [-493, -300, -147, -81], "900 K": [-589, -394, -222, -116]}, "seebeck_coefficient_with_scattering_by_density_of_states_microvolt_per_K": {"300 K": [-334, -151, -28, 19], "600 K": [-424, -230, -61, 52], "900 K": [-490, -294, -110, 32]}, "seebeck_coefficient_by_axis_microvolt_per_K": {"best conducting": {"300 K": [-386, -198, -68, -27], "600 K": [-492, -298, -139, -107], "900 K": [-579, -383, -208, -140]}, "second": {"300 K": [-385, -196, -63, -60], "600 K": [-488, -294, -138, -61], "900 K": [-617, -423, -255, -102]}, "third": {"300 K": [-384, -195, -68, -43], "600 K": [-502, -310, -169, -73], "900 K": [-577, -382, -208, -100]}}, "conductivity_over_relaxation_time_1e18_per_ohm_m_s": {"300 K": [0.065, 0.64, 5.7, 25], "600 K": [0.057, 0.56, 4.7, 23], "900 K": [0.042, 0.41, 3.6, 21]}, "conductivity_over_relaxation_time_by_axis_1e18_per_ohm_m_s": {"best conducting": {"300 K": [0.088, 0.87, 8.1, 29], "600 K": [0.078, 0.76, 6.5, 26], "900 K": [0.055, 0.54, 4.7, 24]}, "second": {"300 K": [0.056, 0.56, 4.8, 28], "600 K": [0.048, 0.47, 3.9, 26], "900 K": [0.036, 0.35, 3.2, 23]}, "third": {"300 K": [0.051, 0.5, 4.3, 18], "600 K": [0.045, 0.44, 3.9, 17], "900 K": [0.034, 0.33, 2.9, 15]}}, "fermi_level_above_the_conduction_band_bottom_eV": {"300 K": [-0.05, 0.02, 0.16, 0.35], "600 K": [-0.16, -0.04, 0.12, 0.34], "900 K": [-0.32, -0.14, 0.06, 0.3]}, "conductivity_mass_in_electron_masses": {"300 K": [0.43, 0.44, 0.49, 1.1], "600 K": [0.5, 0.5, 0.59, 1.2], "900 K": [0.68, 0.69, 0.78, 1.4]}, "seebeck_mass_in_electron_masses": {"300 K": [0.43, 0.43, 0.49, 1.4], "600 K": [0.5, 0.51, 0.64, 1.4], "900 K": [0.7, 0.71, 0.83, 1.4]}, "highest_power_factor_over_relaxation_time_1e10_W_per_m_K2_s": {"300 K": 5.8, "600 K": 16, "900 K": 28}, "doping_at_that_power_factor_per_cm3": {"300 K": 6e+20, "600 K": 7e+20, "900 K": 1e+21}, "seebeck_coefficient_at_that_power_factor_microvolt_per_K": {"300 K": -56, "600 K": -90, "900 K": -116}, "with_a_coefficient_of_at_least_100_microvolt_per_K": {"highest_power_factor_over_relaxation_time_1e10_W_per_m_K2_s": {"300 K": 2.7, "600 K": 15}, "doping_at_that_power_factor_per_cm3": {"300 K": 3e+19, "600 K": 5e+20}, "seebeck_coefficient_at_that_power_factor_microvolt_per_K": {"300 K": -130, "600 K": -100}}, "gap_of_these_bands_eV": 4.08}, "structure": {"cell": {"a": 5.995, "b": 7.273, "c": 5.509, "beta": 113.49}, "sites": [["Sr", "4e", 0.1617, 0.0707, 0.3241], ["Si", "4e", 0.3926, 0.6413, 0.4343], ["N", "4e", 0.2819, 0.7274, 0.1188], ["N", "4e", 0.2932, 0.0899, 0.9162]], "relaxed_in": "r²SCAN", "starting_structure": "a measured one from the Crystallography Open Database"}, "ground_state": {"method": "r²SCAN", "program": "dft", "energy_above_hull_meV_per_atom": 0, "magnetic_order": "none"}, "notes_on_the_results": {"notes": ["The bands are r²SCAN's, corrected by a fit to HSE06's own levels at 43 k-points. Near the edges the fit misses a point that is left out of it by about 2 meV, on average.", "The bands have a gap of 4.08 eV, against a gap of 3.40 eV in r²SCAN with spin–orbit coupling.", "Within 0.3 eV of their bottom, the conduction bands have minima at Γ (one valley) and at the zone-boundary point k = (0.5, 0, 0) (one valley, 0.27 eV higher). Here k is in the reciprocal axes of the conventional cell. Valleys with a barrier of under 15 meV between them count as one.", "The highest power factor is sought among the dopings of 10¹⁷ to 10²¹ per cm³ that give the coefficient the carriers' own sign, and leave the Fermi level within 0.5 eV of the gap. At 900 K it is still rising at one of those limits. At 300 and 600 K its coefficient is under 100 μV/K in size, so the carriers' own conduction of heat would leave a poor thermoelectric."]}, "run_times": {"this_property": ["r²SCAN+SOC single point with band energies, 5 runs (16 atoms, 48 k-points): from 10 s (bands at 9 k-points) to 41 s (bands at 140 k-points) on 16 vCPUs (AMD EPYC), summing to 1.8 min.", "Gaussian-process model of a hybrid's correction to the bands, 3 runs: 1 s each on 4 vCPUs (Intel Xeon), summing to 3 s.", "HSE06+SOC single point with band energies, 2 runs (16 atoms, 20 k-points, light settings): 90 s (bands at 15 k-points) and 91 s (bands at 19 k-points) on 16 vCPUs (AMD EPYC).", "BoltzTraP2, band interpolation and Boltzmann transport (16 atoms, 9 bands, 213 irreducible k-points): 5 s on 4 vCPUs (Intel Xeon).", "BoltzTraP2, band interpolation and search for valleys (16 atoms, 9 bands, 213 irreducible k-points): 2 s on 4 vCPUs (Intel Xeon).", "Together these used 77 vCPU-minutes."]}}